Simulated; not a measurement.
{"material": "amorphous SiO₂/largely crystalline HfO₂ with an oxide layer of 50% Dy and 50% Pr", "family": "dipole layers between amorphous silica and largely crystalline hafnia", "design": {"dopant": "Pr", "codopant": "Dy", "share": 50}, "added_cations_1e14_per_cm2": {"Dy": 3.63, "Pr": 3.63}, "method": "Learned potentials made this structure. NEP89 quenched the two films, and PET-MAD relaxed them, and then, with every mass set to 25 u, melted the middle of the stack at 5000 K, held it at 3200 K for 4.5 ps, cooled it to 1400 K in 9 ps and then to 100 K, and relaxed it. r²SCAN in our DFT code at 500 eV (PAW, Γ point, dipole correction) then relaxed it for up to 12 steps, towards 0.12 eV/Å. Atoms tagged 0 stayed where the potentials put them, and those tagged 2 moved as one body. The undoped stacks' and crystalline oxides' values were calculated beforehand in our DFT code, with the same PAW files. A threshold shift is the vacuum step of a blank, which is the same stack with a layer of HfO₂, less this stack's. The learned potential is poor for open 4f shells, so it melted Y in place of Dy, and only the DFT relaxation tells the two apart. There Dy is trivalent, with its 4f electrons held in the core, so their levels are left out of the gap. The learned potential is poor for open 4f shells, so it melted La in place of Pr, and only the DFT relaxation tells the two apart. There Pr is trivalent, with its 4f electrons held in the core, so their levels are left out of the gap.", "check_against_measurements": "This method missed its check: for six elements, differences between mean shifts were 0.32 V off, where 0.25 was allowed and predicting no change gives 0.44. That supports a large change's direction, and not its size. The other quantities are unchecked. Measured with Dy alone, in other stacks: about −0.25 V from a 1 nm cap, of which an unknown share reached the interface (Van Elshocht et al., Journal of Vacuum Science and Technology B 27, 209, 2009). No measured shift was compared for Pr.", "limits": "There is no silicon channel, gate metal or fixed charge, and the layer was put at the interface by hand. The potentials have no explicit long-range electrostatics. PET-MAD's energies favour large dipoles more than r²SCAN's do, so it probably exaggerates differences between layers. The slab's free faces can set its gap. The melt's height is fixed by an assumed volume for each oxide, which the added thickness mostly repeats.", "note": "This is one small glass. Its step scatters from glass to glass by 0.6 to 1.2 V, depending on the layer, so only the mean of many is a prediction. A state's shares are as our DFT code divides it among the atoms, and another division would give other shares.", "caution": "Some of these results are doubtful; see the notes after them.", "zero_of_the_shifts": "The blank only adds HfO₂ to HfO₂, which should shift nothing, yet its vacuum step lies 0.26 ± 0.05 V from that of the stack with no layer, for an unknown cause. So the zero of these shifts is unsure by about that much, and those from the blank were mostly more negative than the measured ones.", "threshold_shift_of_all_cells_V": {"mean": -0.549, "standard_error": 0.068, "cells": 128, "mean_from_the_stack_with_no_layer": -0.284}, "r2SCAN": {"vacuum_step_hafnia_less_silica_eV": 0.152, "slab_gap_eV": 3.543, "highest_filled_state_shares": {"O": 0.95, "Si": 0.0, "Hf": 0.03, "Pr": 0.01, "Dy": 0.01}, "lowest_empty_state_shares": {"O": 0.46, "Si": 0.13, "Hf": 0.0, "Pr": 0.41, "Dy": 0.0}, "threshold_shift_V": -1.574, "largest_force_left_eV_per_angstrom": 0.088, "dopants": {"Dy": {"effective_coordination_number": 5.24, "oxygen_bond_angstrom": 2.261, "share_of_its_oxygens_on_Si": 0.4, "share_of_its_oxygens_on_Hf": 0.8}, "Pr": {"effective_coordination_number": 5.83, "oxygen_bond_angstrom": 2.412, "share_of_its_oxygens_on_Si": 0.52, "share_of_its_oxygens_on_Hf": 0.43}}, "Si_O_Si_bridges": 40, "oxygens_on_one_Si": 16, "O_O_bonds": 0}, "structure_from_the_learned_potentials": {"cell_angstrom": [10.5, 10.5, 30.0], "elements": "O O Si O O O O O O Si Si O Si Si Si O O O Si O O O Si O O O Si Si O O Si O O O Si O Si O O Si O O O O O Si O Si O Si Si O O Si Si Si O O O O O Si O O O O Si Si O O O O Hf Hf O Hf O O Hf O Hf O O Hf Hf O Hf O Hf O O O O O O Hf O O O O O Hf O Hf O O Hf Hf O O Hf O O O O O O O O O Hf O O O O Hf O O Hf Hf Hf O O Hf O Hf Hf O O O O O Hf O Pr O O O O Dy O Pr Dy Pr O Dy O O O Pr O O Dy O", "tags": "10000100011111010100010000011110100100011101110110011100100100010010101011121212111122212122221111112211112121212221212212112212111122222222112211111111111111111111", "positions_angstrom": [[5.373, 4.615, 10.424], [2.27, 1.735, 8.663], [4.449, 5.534, 6.466], [8.019, 7.15, 5.473], [8.524, 3.012, 6.697], [9.933, 6.542, 10.523], [5.318, 6.712, 5.725], [0.569, 9.319, 8.913], [6.514, 10.289, 7.963], [3.205, 0.864, 9.752], [2.661, 8.08, 12.031], [5.932, 8.43, 10.048], [0.437, 2.156, 15.995], [1.812, 9.495, 17.192], [6.81, 8.898, 8.781], [10.171, 1.253, 17.137], [5.598, 1.404, 6.1], [8.333, 9.005, 9.415], [6.651, 0.181, 6.365], [6.735, 7.722, 7.671], [9.37, 0.597, 8.117], [8.195, 5.616, 18.856], [8.494, 4.187, 7.81], [1.124, 5.967, 8.588], [9.398, 8.479, 7.164], [2.342, 7.92, 7.442], [1.857, 1.486, 7.075], [9.961, 5.308, 11.748], [4.828, 1.171, 9.913], [6.592, 5.065, 12.621], [9.002, 2.788, 10.261], [7.057, 4.287, 8.51], [4.018, 4.557, 12.692], [2.818, 5.676, 6.371], [5.484, 4.293, 8.855], [2.737, 4.966, 14.938], [4.62, 2.615, 6.598], [8.17, 0.663, 5.928], [8.886, 5.684, 7.394], [5.675, 9.03, 11.614], [4.087, 8.897, 11.813], [6.557, 8.004, 12.501], [1.88, 10.378, 6.843], [2.212, 7.277, 10.632], [10.039, 3.56, 15.911], [1.056, 6.249, 10.186], [4.791, 5.529, 8.061], [3.67, 5.668, 13.846], [6.324, 0.024, 11.634], [1.972, 9.331, 8.077], [1.638, 6.504, 7.122], [1.81, 2.778, 16.643], [5.0, 6.031, 14.725], [5.412, 4.144, 12.035], [9.27, 1.555, 6.793], [6.573, 7.714, 6.051], [1.476, 9.021, 12.457], [0.367, 1.914, 6.516], [4.869, 4.063, 5.866], [9.968, 1.72, 10.874], [4.868, 2.918, 8.199], [9.285, 6.987, 6.511], [3.149, 9.836, 9.069], [7.438, 2.126, 10.202], [9.59, 3.572, 8.838], [6.321, 9.27, 5.578], [6.082, 1.472, 10.902], [9.541, 9.507, 8.42], [2.578, 1.058, 11.184], [3.066, 2.214, 6.278], [1.023, 5.004, 11.328], [0.346, 6.641, 6.12], [4.959, 4.363, 20.393], [8.261, 4.257, 20.44], [3.216, 8.224, 20.616], [3.093, 0.656, 22.99], [6.537, 0.356, 20.813], [8.342, 9.748, 22.511], [4.782, 9.641, 20.404], [6.591, 7.343, 24.524], [9.977, 6.881, 19.182], [6.984, 4.59, 16.248], [10.067, 5.686, 20.861], [10.167, 1.646, 19.256], [10.092, 5.904, 23.001], [3.088, 4.53, 24.475], [8.346, 3.239, 24.097], [8.534, 0.335, 18.919], [4.844, 8.491, 24.095], [4.583, 0.239, 18.644], [1.344, 7.02, 22.709], [4.841, 1.775, 22.704], [4.843, 7.022, 22.706], [3.09, 9.78, 24.458], [8.506, 8.223, 18.611], [8.322, 9.521, 20.438], [10.218, 0.393, 20.849], [3.066, 0.236, 20.921], [6.802, 0.005, 16.733], [4.908, 8.195, 18.772], [10.091, 7.342, 24.524], [3.093, 5.903, 23.001], [4.169, 2.849, 19.466], [1.159, 4.274, 20.282], [6.674, 8.362, 20.436], [1.531, 2.542, 19.282], [6.592, 5.906, 22.998], [3.098, 1.766, 18.006], [10.096, 2.09, 24.518], [3.011, 5.372, 20.593], [8.343, 8.494, 24.096], [1.333, 7.519, 19.138], [8.348, 4.498, 22.518], [1.347, 1.774, 22.699], [1.338, 9.746, 22.511], [6.628, 3.169, 20.405], [6.595, 9.786, 24.467], [5.177, 5.577, 18.711], [4.848, 9.747, 22.512], [10.097, 4.532, 24.475], [1.466, 9.291, 20.487], [3.092, 2.086, 24.524], [6.639, 5.685, 20.89], [2.883, 8.23, 17.249], [4.838, 4.496, 22.518], [4.842, 3.239, 24.099], [6.521, 7.545, 16.797], [6.593, 4.533, 24.469], [3.268, 6.934, 18.908], [6.658, 7.087, 18.836], [8.715, 4.48, 17.15], [2.868, 5.438, 17.637], [8.341, 7.023, 22.707], [10.094, 0.655, 22.991], [6.592, 2.092, 24.52], [1.343, 8.49, 24.096], [6.592, 0.657, 22.992], [3.095, 7.34, 24.527], [10.092, 9.784, 24.466], [8.344, 1.774, 22.704], [0.321, 4.99, 18.554], [9.999, 3.119, 20.71], [1.345, 3.239, 24.097], [1.343, 4.495, 22.516], [0.804, 0.688, 12.439], [9.203, 6.013, 12.954], [2.842, 0.137, 16.588], [9.523, 6.159, 16.474], [2.999, 6.952, 13.149], [4.619, 4.658, 16.571], [0.509, 1.455, 14.576], [7.425, 6.457, 11.03], [4.952, 9.363, 16.887], [6.441, 1.685, 18.525], [10.033, 8.363, 20.646], [1.152, 5.156, 16.385], [0.408, 9.066, 16.566], [1.466, 10.267, 18.681], [8.609, 3.021, 18.622], [7.293, 6.409, 14.774], [8.909, 4.153, 11.224], [5.652, 2.552, 12.045], [8.872, 9.823, 17.019], [4.613, 2.549, 16.961]]}, "structure_after_r2SCAN": {"cell_angstrom": [10.5, 10.5, 30.0], "elements": "O O Si O O O O O O Si Si O Si Si Si O O O Si O O O Si O O O Si Si O O Si O O O Si O Si O O Si O O O O O Si O Si O Si Si O O Si Si Si O O O O O Si O O O O Si Si O O O O Hf Hf O Hf O O Hf O Hf O O Hf Hf O Hf O Hf O O O O O O Hf O O O O O Hf O Hf O O Hf Hf O O Hf O O O O O O O O O Hf O O O O Hf O O Hf Hf Hf O O Hf O Hf Hf O O O O O Hf O Pr O O O O Dy O Pr Dy Pr O Dy O O O Pr O O Dy O", "tags": "10000100011111010100010000011110100100011101110110011100100100010010101011121212111122212122221111112211112121212221212212112212111122222222112211111111111111111111", "positions_angstrom": [[5.37, 4.614, 10.417], [2.27, 1.735, 8.663], [4.449, 5.534, 6.466], [8.019, 7.15, 5.473], [8.524, 3.012, 6.697], [9.824, 6.522, 10.422], [5.318, 6.712, 5.725], [0.569, 9.319, 8.913], [6.514, 10.289, 7.963], [3.214, 0.863, 9.751], [2.577, 8.1, 11.97], [5.936, 8.412, 10.046], [-0.062, 2.045, 15.807], [1.272, 9.382, 16.929], [6.81, 8.898, 8.781], [9.671, 1.14, 16.935], [5.598, 1.404, 6.1], [8.329, 9.022, 9.41], [6.651, 0.181, 6.365], [6.735, 7.722, 7.671], [9.37, 0.597, 8.117], [7.705, 5.503, 18.65], [8.494, 4.187, 7.81], [1.124, 5.967, 8.588], [9.398, 8.479, 7.164], [2.342, 7.92, 7.442], [1.857, 1.486, 7.075], [9.856, 5.33, 11.687], [4.845, 1.128, 9.857], [6.42, 5.025, 12.663], [8.975, 2.763, 10.247], [7.057, 4.287, 8.51], [3.824, 4.459, 12.554], [2.818, 5.676, 6.371], [5.484, 4.293, 8.855], [2.241, 4.838, 14.624], [4.62, 2.615, 6.598], [8.17, 0.663, 5.928], [8.886, 5.684, 7.394], [5.614, 9.008, 11.605], [4.023, 8.887, 11.769], [6.447, 7.971, 12.524], [1.88, 10.378, 6.843], [2.101, 7.355, 10.554], [9.543, 3.434, 15.688], [0.97, 6.285, 10.166], [4.791, 5.529, 8.061], [3.345, 5.539, 13.712], [6.283, -0.005, 11.634], [1.972, 9.331, 8.077], [1.638, 6.504, 7.122], [1.314, 2.686, 16.431], [4.599, 5.837, 14.693], [5.282, 4.098, 12.021], [9.27, 1.555, 6.793], [6.573, 7.714, 6.051], [1.417, 9.046, 12.442], [0.367, 1.914, 6.516], [4.869, 4.063, 5.866], [9.948, 1.691, 10.831], [4.868, 2.918, 8.199], [9.285, 6.987, 6.511], [3.149, 9.836, 9.069], [7.417, 2.093, 10.186], [9.59, 3.572, 8.838], [6.321, 9.27, 5.578], [6.058, 1.44, 10.886], [9.541, 9.507, 8.42], [2.639, 1.106, 11.19], [3.066, 2.214, 6.278], [0.94, 5.076, 11.342], [0.346, 6.641, 6.12], [4.45, 4.256, 20.168], [7.739, 4.109, 20.226], [2.721, 8.07, 20.357], [2.573, 0.476, 22.762], [6.012, 0.198, 20.567], [7.822, 9.568, 22.283], [4.27, 9.482, 20.168], [6.071, 7.163, 24.297], [9.476, 6.753, 19.01], [6.503, 4.454, 16.162], [9.564, 5.521, 20.642], [9.655, 1.507, 19.051], [9.572, 5.724, 22.773], [2.568, 4.35, 24.247], [7.826, 3.059, 23.87], [8.016, 0.209, 18.702], [4.324, 8.311, 23.867], [4.036, 0.096, 18.42], [0.824, 6.84, 22.481], [4.321, 1.594, 22.476], [4.323, 6.842, 22.479], [2.57, 9.6, 24.23], [8.037, 8.111, 18.4], [7.82, 9.381, 20.208], [9.704, 0.227, 20.617], [2.544, 0.078, 20.68], [6.274, -0.064, 16.545], [4.41, 8.073, 18.484], [9.571, 7.162, 24.296], [2.572, 5.723, 22.773], [3.682, 2.766, 19.172], [0.65, 4.132, 20.051], [6.168, 8.212, 20.18], [1.025, 2.398, 19.063], [6.072, 5.726, 22.77], [2.589, 1.621, 17.792], [9.576, 1.909, 24.29], [2.494, 5.219, 20.36], [7.822, 8.314, 23.868], [0.821, 7.391, 18.91], [7.827, 4.318, 22.29], [0.826, 1.594, 22.471], [0.818, 9.565, 22.283], [6.101, 3.038, 20.203], [6.075, 9.606, 24.239], [4.69, 5.47, 18.473], [4.328, 9.566, 22.284], [9.577, 4.352, 24.248], [0.964, 9.144, 20.256], [2.572, 1.906, 24.297], [6.121, 5.533, 20.666], [2.342, 8.117, 17.007], [4.318, 4.316, 22.291], [4.322, 3.059, 23.872], [6.124, 7.557, 16.566], [6.073, 4.352, 24.241], [2.757, 6.825, 18.626], [6.168, 6.986, 18.569], [8.256, 4.325, 16.982], [2.376, 5.311, 17.378], [7.821, 6.843, 22.479], [9.574, 0.474, 22.764], [6.072, 1.912, 24.293], [0.823, 8.309, 23.868], [6.072, 0.477, 22.765], [2.575, 7.16, 24.299], [9.572, 9.604, 24.238], [7.824, 1.594, 22.477], [-0.19, 4.865, 18.301], [9.493, 2.974, 20.486], [0.825, 3.058, 23.869], [0.823, 4.314, 22.288], [0.793, 0.707, 12.397], [9.019, 6.061, 12.823], [2.317, 0.017, 16.33], [8.97, 6.006, 16.172], [2.874, 6.905, 13.005], [4.173, 4.451, 16.439], [0.041, 1.344, 14.393], [7.319, 6.401, 11.078], [4.423, 9.308, 16.638], [5.91, 1.542, 18.355], [9.526, 8.207, 20.459], [0.676, 5.016, 16.122], [-0.128, 8.984, 16.273], [0.948, 10.12, 18.436], [8.084, 2.872, 18.425], [6.946, 6.328, 14.744], [8.844, 4.128, 11.201], [5.588, 2.52, 12.007], [8.317, 9.702, 16.802], [4.127, 2.329, 16.717]]}, "notes_on_the_results": {"known_limit": "Where our DFT code holds a lanthanide's 4f shell in the core, it uses pslibrary's PAW files with an added f projector. That projector was set by agreement with VASP, so a repeat in VASP isn't wholly independent. "}, "run_times": ["melt and quench of 2 cells with the learned potential PET-MAD, 64 runs (164 atoms): 3,172 to 6,674 s each on 4 vCPUs (AMD EPYC, Intel Xeon).", "r²SCAN relaxation in our DFT code, 128 runs (164 atoms): 151 to 1,107 s each on 16 vCPUs (AMD EPYC, Intel Xeon).", "HSE06 single point in our DFT code, 4 runs (164 atoms): 592 to 872 s each on 16 vCPUs (AMD EPYC, Intel Xeon)."]}